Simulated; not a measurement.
{"material": "amorphous In₀.₈La₀.₂O₁.₅ on 4H-SiC", "family": "amorphous insulators on GaN and silicon carbide", "design": {"channel": "4H-SiC", "host": "In", "guest": "La", "share": 0.2, "nitrogen": 0}, "what": "one cell of amorphous In₀.₈La₀.₂O₁.₅", "formula": "In35La9O66", "method": "Quenched from the melt with the learned potential PET-MAD, which also gave the vibrations, and relaxed with its cell in r²SCAN (our DFT code). The gap with vibrations is from one snapshot, so its difference from the gap at rest is noisy. A gap is at Γ. It passes over one filled level for every 20 anions, and up to as many empty ones that are spread over fewer than ten atoms. The optical permittivity is from r²SCAN in VASP.", "check_against_measurements": {"summary": "Barriers for holes were compared with 18 photoemission values from three groups, mostly of simple oxides on GaN. A change of insulator within one group's values was 0.63 eV off, against 1.03 eV for predicting no change, but among the metal oxides alone it was hardly better than predicting no change. Barriers for electrons failed the same check (1.6 eV off, no better than no change), and oxynitrides, the interface's own dipole and the other properties are unchecked.", "properties": {"barrier for holes": {"bar": "missed, with an error in a change of 0.63 eV, where 0.5 was allowed and predicting no change gives 1.03", "least_change_taken_as_resolved": "0.65 eV"}}, "failed": {"barrier for electrons": "an error in a change of 1.63 eV, against a bar of 0.50 and 1.60 for predicting no change"}}, "known_limit": "Against 12 measured cases on GaN and SiC, ten of this method's conduction edges were within about 0.8 eV, as often high as low. MgO's was about 3 eV too low, and that of an oxide of Al and Ti 1.5 eV too high. So a change in the barrier for electrons between insulators was no better than predicting none.", "caveats": ["By our own rule, a cell is partly crystallised if its cations' strongest Bragg peak is over half a perfect crystal's. Glassy ones have 0.15 to 0.4 of it, and some lie between.", "The hybrid's gaps of these glasses can miss those of real films by about 2 eV either way. Silica's is 9.9 eV against a measured 8.9 (Afanas'ev and Stesmans, 2000), and MgO's barriers on GaN are 2.3 eV for holes and 0.1 for electrons, against a measured 1.2 and 2.8 (Supardan and colleagues, 2019)."], "quench_ps": 13.8, "partly_crystallised": false, "density_g_cm3": 6.382, "optical_permittivity_zz": 4.241, "gap_ev": {"r2scan": 1.868, "hse06": 2.795, "dielectric_dependent_pbe0": 3.394, "dielectric_dependent_pbe0_with_vibrations": 3.22}, "cations": {"In": {"anions_around": 5.2, "median_bond_angstrom": 2.15}, "La": {"anions_around": 6.889, "median_bond_angstrom": 2.492}}, "largest_force_left_ev_angstrom": 0.027, "structure_from_learned_potential": {"lattice_angstrom": [[11.804, 0.0, 0.0], [0.0, 11.804, 0.0], [0.0, 0.0, 11.804]], "sites_fractional": [["In", 0.1696, 0.7896, 0.6729], ["O", 0.2342, 0.5418, 0.1838], ["O", 0.2176, 0.4361, 0.4662], ["In", 0.7122, 0.0506, 0.1427], ["In", 0.6641, 0.6021, 0.8848], ["La", 0.6314, 0.5776, 0.2821], ["O", 0.0251, 0.287, 0.0532], ["In", 0.6247, 0.8508, 0.9849], ["In", 0.0323, 0.0964, 0.0612], ["O", 0.7439, 0.7749, 0.867], ["In", 0.3072, 0.3059, 0.5669], ["O", 0.2834, 0.6925, 0.3886], ["La", 0.553, 0.1942, 0.6446], ["In", 0.916, 0.8616, 0.5443], ["In", 0.8183, 0.1423, 0.5928], ["In", 0.5225, 0.0998, 0.9615], ["O", 0.7152, 0.0692, 0.7163], ["La", 0.1284, 0.8286, 0.319], ["In", 0.6494, 0.9193, 0.4205], ["O", 0.0977, 0.1657, 0.8229], ["O", 0.6704, 0.5979, 0.7032], ["O", 0.222, 0.1339, 0.0626], ["O", 0.1441, 0.6178, 0.6395], ["In", 0.7844, 0.1566, 0.8672], ["O", 0.5315, 0.9, 0.7991], ["O", 0.402, 0.5987, 0.7428], ["In", 0.241, 0.2342, 0.8945], ["O", 0.8115, 0.3027, 0.9978], ["O", 0.6092, 0.2289, 0.8633], ["O", 0.7301, 0.8483, 0.572], ["O", 0.5682, 0.0387, 0.5213], ["O", 0.9102, 0.8903, 0.7249], ["O", 0.8991, 0.6773, 0.5745], ["La", 0.9155, 0.6661, 0.7786], ["In", 0.408, 0.0531, 0.4446], ["In", 0.239, 0.1172, 0.2466], ["O", 0.5335, 0.6406, 0.4994], ["O", 0.088, 0.7379, 0.8261], ["O", 0.5813, 0.4858, 0.9993], ["O", 0.9146, 0.8858, 0.3609], ["In", 0.9819, 0.5863, 0.1998], ["O", 0.4617, 0.4481, 0.2767], ["O", 0.0429, 0.6493, 0.354], ["O", 0.7277, 0.3558, 0.258], ["La", 0.1372, 0.7471, 0.015], ["In", 0.0423, 0.5771, 0.5072], ["O", 0.0737, 0.0436, 0.2366], ["O", 0.7156, 0.5114, 0.4524], ["La", 0.5388, 0.2616, 0.303], ["O", 0.5347, 0.7015, 0.9559], ["In", 0.1387, 0.0399, 0.5435], ["O", 0.7043, 0.8721, 0.1432], ["O", 0.9701, 0.4139, 0.5088], ["In", 0.5211, 0.5297, 0.6371], ["O", 0.4711, 0.8826, 0.3813], ["O", 0.0004, 0.4171, 0.2473], ["In", 0.0301, 0.9918, 0.8208], ["O", 0.3, 0.8699, 0.868], ["O", 0.6824, 0.024, 0.9637], ["O", 0.7228, 0.0483, 0.3218], ["O", 0.9987, 0.767, 0.1615], ["O", 0.0228, 0.4663, 0.7982], ["O", 0.2954, 0.6482, 0.9469], ["In", 0.2858, 0.9764, 0.0085], ["O", 0.2057, 0.2893, 0.2629], ["O", 0.2398, 0.0054, 0.4033], ["O", 0.4722, 0.9457, 0.0537], ["O", 0.8077, 0.6155, 0.1998], ["O", 0.7071, 0.2517, 0.5156], ["In", 0.9415, 0.4219, 0.9477], ["In", 0.4049, 0.7564, 0.4903], ["In", 0.7094, 0.8967, 0.7419], ["In", 0.0845, 0.3264, 0.388], ["O", 0.1463, 0.2165, 0.5245], ["O", 0.5874, 0.1917, 0.1075], ["In", 0.4327, 0.8583, 0.2082], ["In", 0.3578, 0.9804, 0.7396], ["O", 0.4266, 0.2372, 0.4544], ["In", 0.3079, 0.5223, 0.3408], ["O", 0.0475, 0.5367, 0.0385], ["In", 0.6416, 0.3307, 0.0076], ["O", 0.8248, 0.5468, 0.9059], ["O", 0.3689, 0.1054, 0.8793], ["O", 0.4148, 0.0915, 0.2644], ["In", 0.9142, 0.0626, 0.3296], ["La", 0.2221, 0.5247, 0.8072], ["O", 0.2677, 0.387, 0.9775], ["In", 0.8098, 0.369, 0.4275], ["O", 0.7031, 0.7564, 0.3676], ["O", 0.8639, 0.2418, 0.7312], ["La", 0.407, 0.5583, 0.0741], ["O", 0.1655, 0.9704, 0.704], ["O", 0.9126, 0.0606, 0.9312], ["O", 0.2635, 0.866, 0.1542], ["O", 0.2421, 0.3371, 0.7324], ["In", 0.8299, 0.7875, 0.2358], ["O", 0.3457, 0.8216, 0.6416], ["O", 0.3595, 0.105, 0.6196], ["O", 0.9236, 0.2377, 0.3618], ["In", 0.1552, 0.3934, 0.121], ["In", 0.7215, 0.6668, 0.5336], ["In", 0.881, 0.2979, 0.18], ["O", 0.4859, 0.6929, 0.1995], ["O", 0.9482, 0.0505, 0.5221], ["O", 0.8727, 0.1198, 0.1583], ["La", 0.042, 0.3039, 0.6868], ["O", 0.4679, 0.3699, 0.6326], ["O", 0.1054, 0.9472, 0.9788], ["O", 0.0934, 0.8535, 0.522], ["In", 0.4191, 0.7481, 0.8293]]}, "structure_after_r2scan": {"lattice_angstrom": [[11.762, 0.053, -0.01], [0.053, 11.852, 0.242], [-0.01, 0.242, 11.809]], "sites_fractional": [["In", 0.1678, 0.7908, 0.6729], ["O", 0.234, 0.5442, 0.1838], ["O", 0.2163, 0.4369, 0.4647], ["In", 0.7123, 0.0503, 0.1403], ["In", 0.6621, 0.6078, 0.8862], ["La", 0.6335, 0.577, 0.2879], ["O", 0.0262, 0.2888, 0.0567], ["In", 0.6211, 0.8545, 0.9839], ["In", 0.0317, 0.0987, 0.0558], ["O", 0.7426, 0.7764, 0.869], ["In", 0.3068, 0.3046, 0.5681], ["O", 0.286, 0.6946, 0.3887], ["La", 0.554, 0.1936, 0.6399], ["In", 0.9158, 0.8591, 0.5427], ["In", 0.8181, 0.137, 0.5876], ["In", 0.5196, 0.1069, 0.9651], ["O", 0.714, 0.0676, 0.7148], ["La", 0.1275, 0.8282, 0.3173], ["In", 0.6475, 0.9179, 0.4189], ["O", 0.096, 0.1654, 0.8331], ["O", 0.6721, 0.5986, 0.7059], ["O", 0.223, 0.133, 0.0622], ["O", 0.1496, 0.6193, 0.6383], ["In", 0.7823, 0.154, 0.8632], ["O", 0.5299, 0.8977, 0.7977], ["O", 0.4086, 0.5959, 0.7483], ["In", 0.2413, 0.2358, 0.8977], ["O", 0.8134, 0.3004, 0.992], ["O", 0.6093, 0.2316, 0.858], ["O", 0.7305, 0.846, 0.5717], ["O", 0.5691, 0.0371, 0.5177], ["O", 0.9119, 0.8894, 0.7231], ["O", 0.9021, 0.6754, 0.5761], ["La", 0.9147, 0.6675, 0.7813], ["In", 0.4075, 0.055, 0.4447], ["In", 0.2382, 0.1192, 0.245], ["O", 0.5333, 0.6399, 0.5032], ["O", 0.0893, 0.7344, 0.8263], ["O", 0.5772, 0.4847, 0.9919], ["O", 0.915, 0.8837, 0.3582], ["In", 0.9811, 0.5876, 0.1993], ["O", 0.4629, 0.4497, 0.2769], ["O", 0.0433, 0.6473, 0.3533], ["O", 0.7296, 0.3608, 0.2583], ["La", 0.1404, 0.7464, 0.0149], ["In", 0.0466, 0.5747, 0.5093], ["O", 0.0742, 0.0422, 0.2337], ["O", 0.7179, 0.5098, 0.4597], ["La", 0.541, 0.2611, 0.3023], ["O", 0.5337, 0.7043, 0.9608], ["In", 0.134, 0.0402, 0.5397], ["O", 0.7015, 0.8729, 0.1427], ["O", 0.9711, 0.4129, 0.5079], ["In", 0.525, 0.5258, 0.6426], ["O", 0.4687, 0.8823, 0.3821], ["O", 0.9984, 0.4181, 0.2465], ["In", 0.0289, 0.9913, 0.8212], ["O", 0.3009, 0.8696, 0.8734], ["O", 0.6779, 0.027, 0.9633], ["O", 0.723, 0.047, 0.3188], ["O", 0.9995, 0.7671, 0.1594], ["O", 0.0226, 0.4648, 0.7974], ["O", 0.2964, 0.6456, 0.9451], ["In", 0.2865, 0.9764, 0.0103], ["O", 0.2028, 0.289, 0.2636], ["O", 0.24, 0.01, 0.404], ["O", 0.471, 0.9488, 0.0582], ["O", 0.8065, 0.619, 0.2003], ["O", 0.7063, 0.2501, 0.5102], ["In", 0.9425, 0.4231, 0.9498], ["In", 0.403, 0.7554, 0.4959], ["In", 0.7063, 0.8956, 0.7379], ["In", 0.0843, 0.3271, 0.389], ["O", 0.144, 0.217, 0.5297], ["O", 0.5888, 0.1959, 0.1051], ["In", 0.4336, 0.8513, 0.2111], ["In", 0.3549, 0.9812, 0.7424], ["O", 0.4268, 0.2397, 0.4546], ["In", 0.3104, 0.527, 0.3414], ["O", 0.0465, 0.5396, 0.0369], ["In", 0.6444, 0.3325, 0.9975], ["O", 0.8226, 0.5469, 0.9091], ["O", 0.3683, 0.1064, 0.8785], ["O", 0.4154, 0.1013, 0.2655], ["In", 0.9146, 0.0617, 0.326], ["La", 0.2245, 0.5237, 0.8081], ["O", 0.2673, 0.3866, 0.9793], ["In", 0.8119, 0.3694, 0.4261], ["O", 0.7031, 0.7561, 0.3693], ["O", 0.8672, 0.2321, 0.7229], ["La", 0.4096, 0.5559, 0.0757], ["O", 0.1637, 0.9719, 0.7032], ["O", 0.9097, 0.0554, 0.9314], ["O", 0.2641, 0.8614, 0.1564], ["O", 0.2419, 0.3372, 0.7336], ["In", 0.8299, 0.7885, 0.2364], ["O", 0.3453, 0.8211, 0.646], ["O", 0.3628, 0.1062, 0.6204], ["O", 0.9242, 0.2362, 0.3608], ["In", 0.1545, 0.3976, 0.1221], ["In", 0.7231, 0.6651, 0.5354], ["In", 0.8806, 0.298, 0.1803], ["O", 0.4838, 0.6871, 0.2017], ["O", 0.9453, 0.0453, 0.516], ["O", 0.8716, 0.122, 0.1553], ["La", 0.041, 0.3052, 0.6899], ["O", 0.467, 0.3693, 0.6321], ["O", 0.1069, 0.9471, 0.9798], ["O", 0.0945, 0.8553, 0.5203], ["In", 0.4179, 0.7465, 0.8288]]}, "run_times": ["r²SCAN and HSE06 on the channel's crystal in our DFT code (8 atoms): 8 s on 16 vCPUs (Intel Xeon).", "melt, quench and vibrations of the glass with PET-MAD, 6 runs (110 atoms): 834 to 1,153 s each on 4 vCPUs (Intel Xeon).", "r²SCAN relaxation of the glass in our DFT code, 6 runs (110 atoms): 163 to 472 s each on 16 vCPUs (AMD EPYC, Intel Xeon).", "levels of the glass in our DFT code, once with HSE06 and twice with dielectric-dependent PBE0, 6 runs (110 atoms): 335 to 518 s each on 16 vCPUs (AMD EPYC).", "melt and quench of the insulator on the channel with PET-MAD, 10 runs (280 atoms): 1,301 to 2,198 s each on 16 vCPUs (AMD EPYC).", "r²SCAN relaxation of the stack in our DFT code, 10 runs (376 atoms): 198 to 679 s each on 16 vCPUs (AMD EPYC, Intel Xeon)."]}